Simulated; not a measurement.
{"formula": "Ba3Fe2O6", "space_group": "I4/mmm", "property": "magnetic ground state among collinear orders", "method": {"name": "r²SCAN+U (U = 2.5 eV on Fe)", "program": "dft", "known_error": "On oxides and halides with a U in our tests, it told rightly whether a magnet has a net moment or is an antiferromagnet in 158 of 184, missed measured ordered moments by 0.3 μB on average, and gave an order to 10 of 11 that really have none. Its competing phases and elements may have used one too. Put on one zero, their energies agreed within 0.13 meV per atom in nine of ten, but about one magnetic run in fifty ended in another state."}, "notes": ["The moments are spins alone, and a site's is that within a sphere whose radius is about 0.4 of its atom's shortest bond.", "A label such as O1 counts that element's sites, in the structure's order.", "In our tests on oxides, the gap in r²SCAN with a U missed measured ones by 0.5 eV on average, and was about as often too wide as too narrow."], "caution": "Some of these results are doubtful; see the notes after them.", "structure": {"cell": {"a": 4.003, "c": 21.476}, "sites": [["Ba", "2a", 0, 0, 0], ["Ba", "4e", 0, 0, 0.1809], ["Fe", "4e", 0, 0, 0.3963], ["O", "4e", 0, 0, 0.3083], ["O", "8g", 0, 0.5, 0.0872]], "relaxed_in": "r²SCAN+U (U = 2.5 eV on Fe)", "starting_structure": "a calculated one, made by putting other elements into a structure from the Materials Project or the Crystallography Open Database and relaxing it with the learned potential PET-OMat"}, "values": {"magnetic_order": "antiferromagnetic", "kind_of_order_is_decided_in_this_method": true, "net_moment_μB_per_formula_unit": 0.0, "site_moments_μB": {"Fe": [3.72, -3.72], "O1": [0.2, -0.2]}, "list_of_orders": [{"order": "the ground state's order (spins opposed in all of the Fe–Fe pairs at 4.02 Å, all at 4.45 Å and half at 6.87 Å)", "energy_meV_per_magnetic_atom": -164}, {"order": "spins opposed in all of the Fe–Fe pairs at 4.02 Å, none at 4.45 Å and half at 6.87 Å", "energy_meV_per_magnetic_atom": -163}, {"order": "spins opposed in half of the Fe–Fe pairs at 4.02 Å, all at 4.45 Å and half at 6.87 Å", "energy_meV_per_magnetic_atom": -94}, {"order": "spins opposed in half of the Fe–Fe pairs at 4.02 Å, none at 4.45 Å and half at 6.87 Å", "energy_meV_per_magnetic_atom": -92}, {"order": "parallel spins", "energy_meV_per_magnetic_atom": 0}]}, "ground_state": {"method": "r²SCAN+U", "program": "dft", "energy_above_hull_meV_per_atom": 0}, "notes_on_the_results": {"notes": ["By their coarse meshes of k-points, the list's energies can be several meV off.", "Spins are opposed in all of the Fe–Fe pairs at 4.00 Å and in all at 4.45 Å. The pairs that O bridges at over 140° are Fe–O–Fe at 4.00 Å (160°), all opposed.", "This is the lowest state found from nine collinear starts. The list's distances and energies, per Fe, are from rougher runs with fewer k-points, on the structure relaxed from parallel spins. With the two compared states relaxed and with the full k-points, this state lies 168 meV per Fe below parallel spins. The list leaves out further states, from −4.8 up."]}}